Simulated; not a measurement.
{"formula": "La2RhPtIn4", "space_group": "Amm2", "property": "orbital make-up of the electronic states", "method": {"name": "r²SCAN, with Löwdin's projections of the states", "program": "our DFT code", "known_error": "In our tests on 61 crystals, our DFT code and VASP agreed within 0.05 eV on a centre and 1 point on a share nine times in ten, but another choice of orbitals often changes a share by 10 to 60% of itself, and typically moves a centre by 0.1 eV, or by 0.3 for an early metal's d and 0.7 for a metal's p."}, "notes": ["Our DFT code projects the states on free atoms' orbitals, made orthogonal by Löwdin's method, and our own script averages over energy, so counts and shares are approximate.", "A shell's centre is the mean energy of the middle 80% of its filled states, over all its element's atoms, and its marks are the means around their 10% and 90% points. Its count includes its share of the bonds, so a formally empty shell has one too.", "Energies are from the Fermi level, and states are counted down to −12 eV, or −17 for La 5d, In 5s and In 5p. A shell may have gaps between its marks, so its centre is a mean and needn't be a level. Weight in a distant band can pull a mark far out, and the centre too.", "Densities of states are of both spins, and are converged to about 5%, except beside narrow peaks and in dips. Those at the Fermi level are averaged over about 0.1 eV, so beside a steep edge they take in its tail.", "The rest of the states lies in shells that aren't named, such as most elements' outer s, or in no orbital, as between the atoms. Most metals' empty p shells aren't projected on, so their neighbours' counts and shares take in part of that weight.", "The d shell of La is wide enough to take in part of the neighbours' states, so its weight in the filled states and at the Fermi level can be too high.", "The f shell of La is empty in the free atom, so its count is mixed in from other states, and its weight in the filled states and at the Fermi level depends much on the projection.", "These states are calculated without spin–orbit coupling, which would split In 5p and Pt 5d."], "values": {"filled_shells": {"La 5d": {"electrons_per_atom": 2.1, "centre_eV": -2.65, "lower_mark_eV": -6.3, "upper_mark_eV": -0.3}, "La 4f": {"electrons_per_atom": 0.2, "centre_eV": -1.86, "lower_mark_eV": -4.1, "upper_mark_eV": -0.3}, "Rh 4d": {"electrons_per_atom": 8.4, "centre_eV": -2.38, "lower_mark_eV": -3.6, "upper_mark_eV": -1.3}, "Pt 5d": {"electrons_per_atom": 8.9, "centre_eV": -3.52, "lower_mark_eV": -4.7, "upper_mark_eV": -2.2}, "In 5s": {"electrons_per_atom": 1.1, "centre_eV": -6.03, "lower_mark_eV": -8.0, "upper_mark_eV": -2.1}, "In 5p": {"electrons_per_atom": 2.0, "centre_eV": -2.84, "lower_mark_eV": -6.4, "upper_mark_eV": -0.6}}, "states_at_the_fermi_level_per_eV_per_atom": 0.55, "mean_states_per_eV_per_atom_in_ranges_from_the_fermi_level": {"−1.5 to 0 eV": 0.49, "−0.3 to 0 eV": 0.51, "0 to 0.3 eV": 0.62, "0 to 1.5 eV": 0.59}, "shares_at_the_fermi_level_percent": {"La 5d": 37, "In 5p": 35, "Rh 4d": 7, "In 5s": 6, "La 4f": 3, "Pt 5d": 3, "the rest": 9}, "states_at_the_fermi_level_per_eV_per_atom_of_its_element": {"La 5d": 0.83, "La 4f": 0.076, "Rh 4d": 0.3, "Pt 5d": 0.14, "In 5s": 0.061, "In 5p": 0.39}}, "structure": {"cell": {"a": 7.845, "b": 4.576, "c": 10.491}, "sites": [["La", "2a", 0, 0, 0], ["La", "2b", 0.5, 0, 0.1341], ["Rh", "2a", 0, 0, 0.2662], ["Pt", "2b", 0.5, 0, 0.8499], ["In", "4c", 0.1967, 0, 0.71], ["In", "4c", 0.2983, 0, 0.4174]], "relaxed_in": "r²SCAN", "starting_structure": "a calculated one from the Open Quantum Materials Database"}, "ground_state": {"method": "r²SCAN", "program": "our DFT code", "energy_above_hull_meV_per_atom": 16, "magnetic_order": "none"}, "notes_on_the_results": {"notes": ["Within 1.5 eV of the Fermi level the density of states, per eV and atom and averaged over about 0.1 eV, is highest (1.03) at +1.40 eV. Within 1.5 eV of the Fermi level it is lowest (0.26) at +0.70 eV."]}, "run_times": {"this_property": ["Our DFT code, r²SCAN single point with density of states (8 atoms, 405 k-points, 2,304-point k-mesh for the density of states): 53 s on 16 vCPUs (AMD EPYC)."]}}